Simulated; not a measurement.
{"formula": "Sr2AuRhO6", "space_group": "C2/m", "property": "Bader charges", "method": {"name": "r²SCAN, with Bader's analysis of the density", "program": "our DFT code", "known_error": "In our tests on over 100 crystals, our DFT code's and VASP's mean charges of an element differed by 0.01 e in the median, and by about 0.3 e at most, in perchlorates, where our DFT code's match a calculation with all the electrons."}, "notes": ["A Bader charge is not an oxidation state: in a salt it's usually smaller, and in an alloy it also counts how the atoms share the space.", "Our own script averages the atoms' charges, and gives any maximum of the density on a bond between two like atoms of a non-metal or metalloid to those atoms.", "The values leave out spin–orbit coupling.", "The remaining notes are on the crystal's structure and ground state.", "The magnetic orders were compared without spin–orbit coupling, which is strong on Rh, and can change which is lowest.", "r²SCAN can choose the wrong magnetic order, or give one to a crystal that really has none."], "caution": "The crystal's structure or ground state is in some doubt; see the notes after the results.", "values": {"mean_charges_e": {"Sr": 1.63, "Au": 1.11, "Rh": 1.81, "O": -1.03}, "mean_basin_volumes_Å3": {"Sr": 16.1, "Au": 18.1, "Rh": 10.6, "O": 12.9}}, "structure": {"cell": {"a": 10.674, "b": 5.41, "c": 5.145, "beta": 111.67}, "sites": [["Sr", "4i", 0.2313, 0, 0.7111], ["Au", "2a", 0, 0, 0], ["Rh", "2d", 0, 0.5, 0.5], ["O", "4i", 0.3273, 0, 0.2266], ["O", "8j", 0.0773, 0.2467, 0.3068]], "relaxed_in": "r²SCAN", "starting_structure": "a calculated one from the Alexandria database"}, "ground_state": {"method": "r²SCAN", "program": "our DFT code", "energy_above_hull_meV_per_atom": 60, "magnetic_order": "antiferromagnetic", "kind_of_order_is_decided_in_this_method": false}, "notes_on_the_results": {"notes": ["The remaining notes are on the crystal's structure and ground state.", "The magnetic order is undecided, since the lowest states are too close to rank with confidence.", "The gap depends on the order: in r²SCAN and on the same k-points, another state, with a net moment of 2.0 μB per formula unit, has a gap that is 0.11 eV narrower.", "Without a U, the gap in r²SCAN of a compound with moments on an open d shell can be several times too narrow."]}, "run_times": {"this_property": ["Our DFT code, r²SCAN single point with Bader charges (20 atoms, 150 k-points, spin-polarised): 31 s on 16 vCPUs (AMD EPYC)."]}}